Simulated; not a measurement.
{"formula": "SrHfS3", "space_group": "P2_1/m", "property": "effective masses", "method": {"name": "r²SCAN without spin–orbit coupling or phonons, as the bare bands' conductivity masses, averaged over each edge's carriers at 300 K", "program": "The DFT code and BoltzTraP2 26.3.1", "known_error": "In our tests against HSE06 with spin–orbit coupling, r²SCAN's mean masses were 8% off for the electrons of 12 semiconductors and 13% off for the holes of nine, which were mostly too light."}, "notes": ["A carrier's mass is the harmonic mean over directions.", "The distance to the next band is the least at one k-point, among the states within 0.1 eV of the edge.", "Coordinates of k are in the reciprocal axes of the conventional cell.", "The remaining notes are on the crystal's structure and ground state.", "The gap in r²SCAN is typically 20 to 30% too narrow, by our tests."], "caution": "Some of these results are doubtful; see the notes after them.", "structure": {"cell": {"a": 7.762, "b": 3.812, "c": 8.19, "beta": 98.39}, "sites": [["Sr", "2e", 0.1483, 0.25, 0.2807], ["Hf", "2e", 0.6655, 0.25, 0.1682], ["S", "2e", 0.1346, 0.25, 0.896], ["S", "2e", 0.5661, 0.25, 0.8343], ["S", "2e", 0.7822, 0.25, 0.4492]], "relaxed_in": "r²SCAN", "starting_structure": "a calculated one from the Alexandria database"}, "values": {"electron_mass_mₑ": 0.7, "electron_masses_by_direction_mₑ": {"along b": 0.35, "along a": 0.72, "normal to the ab plane": 38}, "electron_density_of_states_mass_mₑ": 1.6, "effective_density_of_conduction_states_at_300_K_per_cm3": 4.9e+19, "conduction_bottom_at": "zone-boundary point k = (0, 0, 0.5)", "distance_to_the_next_conduction_band_eV": 0.44, "hole_mass_mₑ": 1.2, "hole_masses_by_direction_mₑ": {"at 5° from [101]": 0.87, "at 2° from [10−1]": 1.4, "along b": 1.9}, "hole_density_of_states_mass_mₑ": 1.9, "effective_density_of_valence_states_at_300_K_per_cm3": 6.5e+19, "valence_top_at": "near k = (0.42, 0, 0.16)", "distance_to_the_next_valence_band_eV": 0.22}, "ground_state": {"method": "r²SCAN", "program": "dft", "energy_above_hull_meV_per_atom": 65, "magnetic_order": "none"}, "notes_on_the_results": {"notes": ["HSE06 puts the conduction bottom at Γ, so the electrons' masses may differ from these.", "The remaining notes are on the crystal's structure and ground state.", "The crystal lies 65 meV per atom above another structure of this formula, one from OQMD in space group Pnma."]}, "run_times": {"this_property": ["r²SCAN single point with band energies, 2 runs (10 atoms, 36 k-points): 7 s (bands at 1 k-point) and 18 s (bands at 64 k-points) on 4 vCPUs (Intel Xeon).", "r²SCAN single point with band energies, 5 runs (10 atoms, 36 k-points): from 5 s (bands at 257 k-points) to 14 s (bands at 320 k-points) on 16 vCPUs, summing to 43 s.", "BoltzTraP2, band interpolation and Boltzmann transport (10 atoms, 5 bands, 651 irreducible k-points): 32 s on 4 vCPUs (AMD EPYC).", "Together these used 15 vCPU-minutes."]}}